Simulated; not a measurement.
{"formula": "Y4Bi3P", "space_group": "Cmmm", "property": "optical response and colour of a metal", "method": {"name": "r²SCAN+rVV10", "program": "dft", "known_error": "In our tests on 21 metals, its reflectance near 633 nm missed the measured one by 4 percentage points in the median, but by 19 to 28 in copper, TiN and AuAl₂, and in an earlier test by 38 in VN."}, "notes": ["The spectrum is that of independent particles, without local fields or spin–orbit coupling. The free electrons' damping isn't calculated, but taken as 0.1 eV. The transitions between bands are smeared by 0.1 eV, and their lifetimes, which would smooth peaks and dips, are left out.", "A reflectance is a flat surface's at normal incidence, and the colour is that of its mirror reflection in daylight. They and ε are means over polarisations. The film is free-standing and has that mean ε, and the sunlight is AM1.5G. The sphere is far smaller than the wavelength, and a value for a range is a mean over photon energy. The dip is the lowest clear local minimum from 390 to 750 nm, and its place is only rough.", "The lowest plasmon is taken as the first energy at which ε₁ rises through zero with an ε₂ under 2, or under 5 if that zero is sharp. The strongest peak of energy loss can lie far higher. Over 8 eV ε₁ often grazes zero, so the plasmon can be many eV wide, and another zero could have counted. Its energy hasn't been tested against measurement."], "structure": {"cell": {"a": 8.726, "b": 12.28, "c": 4.317}, "sites": [["Y", "4g", 0.231, 0, 0], ["Y", "4j", 0, 0.2394, 0.5], ["Bi", "2c", 0.5, 0, 0.5], ["Bi", "4e", 0.25, 0.25, 0], ["P", "2d", 0, 0, 0.5]], "relaxed_in": "r²SCAN+rVV10", "starting_structure": "a calculated one from the Alexandria database"}, "values": {"unscreened_plasma_energy_of_free_electrons_eV": 2.09, "least_unscreened_plasma_energy_over_polarisations_eV": 1.96, "polarisation_of_plasmon_and_onset": "along b", "lowest_plasmon_eV": 15.0, "interband_onset_eV": null, "reflectance_percent": {"450 nm": 39, "550 nm": 35, "633 nm": 38, "650 nm": 38}, "permittivity_at_633_nm": {"ε1": 7.6, "ε2": 11}, "dip_in_reflectance": {"wavelength_nm": 510, "reflectance_percent": 35}, "interband_ε2": {"0.5 eV": 6.7, "0.75 eV": 3.6, "1 eV": 12, "1.25 eV": 15, "1.5 eV": 13, "2 eV": 11, "3 eV": 14, "5 eV": 9.8}, "colour_CIELAB": {"L*": 66, "a*": 4, "b*": -4, "C*": 6}, "sunlight_absorbed_by_an_opaque_piece_percent": 60, "daylight_through_a_10_nm_film_percent": 40, "width_of_hyperbolic_range_eV": 0.0, "absorption_of_a_small_sphere_in_water_um2_per_um3": {"400 to 700 nm": 11, "700 to 1350 nm": 5.1}, "mean_interband_ε2_from_800_to_2500_nm": 10}, "ground_state": {"method": "r²SCAN+rVV10", "program": "dft", "energy_above_hull_meV_per_atom": 61, "magnetic_order": "none"}, "notes_on_the_results": {"notes": ["The free electrons' plasma energy is 2.09 eV (2.0 along a, 2.2 along b and 2.1 along c). The plasmon is given for light polarised along b, where the crystal conducts best. That polarisation's ε₁ first rises through zero at 0.58 eV, but with an ε₂ of 6.8 that is too damped to count as a plasmon. The lowest zero that is sharp, or has little loss, is the plasmon at 15.00 eV.", "Up to 8 eV, the mean ε₂ of the transitions between bands has local peaks of 15 at 1.2 eV and 15 at 3.2 eV. For light polarised along b, the ε₂ of the transitions between bands is already over 1 at 0.3 eV, the lowest energy that is looked at, so no onset is given. A clear window, in which it stays under 1 just above the plasmon, is looked for only where the plasmon lies under 5 eV.", "At 633 nm, depending on the polarisation, it reflects 40% along a, 38% along b and 35% along c, a contrast of 5 points.", "Between 0.5 and 5 eV, a small sphere of it in water absorbs with its most prominent peak at 0.55 eV, where its cross-section for each volume is 7.0 μm² per μm³ and ε is −2.0 + 5.8i for the polarisation that absorbs most. By 5 eV that cross-section has risen further, to 51. The sphere's plasmon needs ε₁ near −3.5 and a small ε₂."]}, "run_times": {"this_property": ["r²SCAN+rVV10 single point with independent-particle optics (8 atoms, 250 k-points, 132 bands, k·p interpolation between the k-points): 1.9 min on 4 vCPUs (Intel Xeon)."]}}